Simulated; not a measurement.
{"formula": "CsSb2F7", "space_group": "C2/c", "property": "Mössbauer parameters", "of": {"nucleus": "121Sb"}, "method": {"name": "r²SCAN", "program": "dft", "known_error": "In our tests its isomer shifts missed 16 measured ones by 0.5 mm/s on average, and its quadrupole couplings missed 83 measured ones of various elements, three of them Sb's, by 10% in the median."}, "notes": ["The parameters are for atoms at rest. Velocities are for the γ ray of 37.13 keV. The coupling is eQVzz, for the ground level's tabulated quadrupole moment Q of −543 mb (Stone, IAEA, INDC(NDS)-0833, 2021).", "The isomer shift is against InSb, from the density at the nucleus by a straight line that is fitted to the measured shifts of 16 sites. In our tests that line put InSb itself at +0.47 mm/s, and not at zero. How well it ranks similar crystals hasn't been tested.", "Spin–orbit coupling is left out, which can move the gradients at and beside Sb. In our tests it moved some heavy elements' by next to nothing, and Bi's in Bi₂Se₃ by over half.", "The remaining notes are on the crystal's structure and ground state.", "The gap of a halide in r²SCAN is typically 25 to 35% too narrow, by our tests."], "values": {"sites": {"Sb": {"isomer_shift_mm_per_s": -5.91, "quadrupole_coupling_mm_per_s": 15.43, "Vzz_1e21_V_per_m2": -35.2, "asymmetry": 0.19, "Vzz_axis": "at 51° to its shortest bond (to F)"}}}, "structure": {"cell": {"a": 19.306, "b": 6.877, "c": 5.516, "beta": 90.44}, "sites": [["Cs", "4c", 0.25, 0.25, 0], ["Sb", "8f", 0.0814, 0.2324, 0.5332], ["F", "4e", 0, 0.9203, 0.25], ["F", "8f", 0.0814, 0.3799, 0.8369], ["F", "8f", 0.1316, 0.0198, 0.6961], ["F", "8f", 0.1777, 0.3317, 0.4955]], "relaxed_in": "r²SCAN", "starting_structure": "a measured one from the Crystallography Open Database"}, "ground_state": {"method": "r²SCAN", "program": "dft", "energy_above_hull_meV_per_atom": 0, "magnetic_order": "none"}, "notes_on_the_results": {"notes": ["By Löwdin's projections, Sb's valence shell holds 1.75 s and 1.52 p electrons, of which the p orbital along the axis of Vzz holds 0.69 electrons, and the two across it 0.42 each on average. These counts move charge from anions to cations, so they compare only between sites with like neighbours, and to about 0.03 electron. In our tests such counts followed large changes of a gradient, but not always those of about 10%. In a few test crystals an s electron was worth about −19 mm/s of shift, and a p electron +1."]}, "run_times": {"this_property": ["r²SCAN single point with electric field gradients (20 atoms, 120 k-points): 7 s on 16 vCPUs (AMD EPYC).", "r²SCAN single point (20 atoms, 120 k-points): 14 s on 16 vCPUs (AMD EPYC).", "Together these used 5.6 vCPU-minutes."]}}